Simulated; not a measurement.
{"formula": "La3Bi5O12", "space_group": "I-43m", "property": "piezoelectric response", "method": {"name": "r²SCAN, from the Berry phases and stresses of strained cells, the Born charges and the vibrations at Γ, at 0 K", "program": "dft", "known_error": "In our tests of r²SCAN on three crystals like wurtzite, d₃₃ was 2 to 20% from the measured one, and a soft crystal's coefficients, or those whose electrons' and atoms' parts largely cancel, can be much further off."}, "notes": ["The coefficients are the independent ones of one domain, in Voigt's notation, with x along a and y in the plane of a and b. e is for a held strain, and d for a free crystal. Both change sign in the inverted crystal.", "The values leave out spin–orbit coupling.", "The remaining notes are on the crystal's structure and ground state.", "With spin–orbit coupling a gap in r²SCAN is usually too narrow, so it needn't be nearer the real one than the gap without."], "caution": "Some of these results are doubtful; see the notes after them.", "structure": {"cell": {"a": 11.355}, "sites": [["La", "12d", 0.25, 0.5, 0], ["Bi", "8c", 0.2446, 0.2446, 0.2446], ["Bi", "12e", 0.2786, 0, 0], ["O", "24g", 0.1032, 0.1032, 0.3884], ["O", "24g", 0.1359, 0.1359, 0.6621]], "relaxed_in": "r²SCAN", "starting_structure": "a guess, made by putting other elements into another crystal's structure, and relaxing or resizing it with learned potentials"}, "values": {"largest_longitudinal_e_C_per_m2": 0.04, "largest_longitudinal_d_pC_per_N": 0.6, "largest_shear_d_pC_per_N": 1.1, "size_of_hydrostatic_d_pC_per_N": 0.0, "largest_longitudinal_g_mV_m_per_N": 3.8, "largest_thickness_coupling_k2_percent": 0.0, "largest_shear_thickness_coupling_k2_percent": 0.0, "largest_clamped_film_e31f_C_per_m2": 0.04, "largest_harvesting_figure_GPa": 0.01, "e_C_per_m2": {"e14": 0.03}, "d_pC_per_N": {"d14": 1.1}, "elastic_constants_GPa": {"C11": 112, "C12": 27.5, "C44": 31.3}}, "ground_state": {"method": "r²SCAN", "program": "dft", "energy_above_hull_meV_per_atom": 0, "magnetic_order": "none"}, "notes_on_the_results": {"notes": ["The longitudinal e is largest in size along [111], at +0.04 C/m². Of that, −0.10 comes from the electrons with the atoms held, and +0.14 from the atoms' shifts, to which the vibration at 212 cm⁻¹ (63% O and 28% La, by kinetic energy) gives +0.41.", "A plate's most nearly longitudinal thickness vibration has a coupling k² of under 0.1%, however the plate is cut. A shear thickness vibration's k² is under 0.1% in any cut.", "In a film that its substrate holds in the plane, the transverse coefficient e₃₁,f, which is the charge on its faces for a stretch in the plane, is up to 0.04 C/m² in size, with the film's normal along (x, y, z) = (0.40, 0.40, 0.83). The harvesting figure e₃₁,f²/ε is under 0.1 GPa.", "In size, the largest longitudinal d is 0.6 pC/N, along [111]. The largest voltage coefficient g of a plate with electrodes on its faces, which is d over the free crystal's permittivity, both along its normal, is 3.8 mV m/N, along [111]. The largest shear coefficient of any cut is 1.1 pC/N in size, with the field along [001], and the shear in the plane normal to the field. The crystal isn't polar, so an equal pressure on all sides gives no polarisation.", "No total e here reaches 0.1 C/m², and two programs' values can differ by 0.02 C/m², so e and the figures that follow from it are rough.", "The remaining notes are on the crystal's structure and ground state.", "The ground state's band edges weren't searched for again with spin–orbit coupling, so its gap with that may be too wide.", "Without spin–orbit coupling, a wide gap in r²SCAN of an oxide of Bi is typically within about 10% of the measured edge of absorption."]}, "run_times": {"this_property": ["r²SCAN DFPT Γ-point phonons, permittivity and Born charges with their ground state (40 atoms, 3×3×3 k-mesh, further k-points of its own for the field's response): 2.4 min on 16 vCPUs (AMD EPYC).", "r²SCAN single point with Berry-phase polarisation, 2 runs (40 atoms, 3×3×3 k-mesh): 45 s to 1.8 min each on 4 vCPUs (AMD EPYC).", "r²SCAN single point with Berry-phase polarisation (40 atoms, 3×3×3 k-mesh): 30 s on 16 vCPUs (AMD EPYC).", "Together these used 57 vCPU-minutes."]}}